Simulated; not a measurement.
{"formula": "RbPtO2", "space_group": "Cmcm", "property": "effective masses", "method": {"name": "r²SCAN without spin–orbit coupling or phonons, as the bare bands' conductivity masses, averaged over each edge's carriers at 300 K", "program": "The DFT code and BoltzTraP2 26.3.1"}, "notes": ["A carrier's mass is the harmonic mean over directions.", "The distance to the next band is the least at one k-point, among the states within 0.1 eV of the edge.", "The masses are averaged over magnetic domains.", "Spin–orbit coupling on its heavy atoms can change the masses markedly.", "The moments are held in their order, which a real crystal may have lost at 300 K. Another order, even of nearly the same energy, can halve or double a heavy mass.", "Values are capped at 50 mₑ. A heavier mass is only rough, and the interpolation's noise can make it far too light.", "The remaining notes are on the crystal's structure and ground state.", "r²SCAN can choose the wrong magnetic order, or give one to a crystal that really has none."], "caution": "Some of these results are doubtful; see the notes after them.", "values": {"electron_mass_mₑ": 16, "electron_masses_by_direction_mₑ": {"along c": 5.8, "along b": "over 50", "along a": "over 50"}, "electron_density_of_states_mass_mₑ": 24, "effective_density_of_conduction_states_at_300_K_per_cm3": 3e+21, "distance_to_the_next_conduction_band_of_its_spin_eV": 0.0, "hole_mass_mₑ": 1.5, "hole_masses_by_direction_mₑ": {"along c": 0.5, "along b": "over 50", "along a": "over 50"}, "hole_density_of_states_mass_mₑ": 11, "effective_density_of_valence_states_at_300_K_per_cm3": 9.4e+20, "distance_to_the_next_valence_band_of_its_spin_eV": 0.02}, "structure": {"cell": {"a": 4.854, "b": 11.909, "c": 6.059}, "sites": [["Rb", "4c", 0, 0.1949, 0.25], ["Pt", "4c", 0, 0.4973, 0.25], ["O", "8f", 0, 0.3944, 0.5052]], "relaxed_in": "r²SCAN", "starting_structure": "a calculated one from the Alexandria database"}, "ground_state": {"method": "r²SCAN", "program": "dft", "energy_above_hull_meV_per_atom": 10, "magnetic_order": "antiferromagnetic"}, "notes_on_the_results": {"notes": ["Electrons: 5.76 mₑ along c, 97 along b and 140 along a, with a harmonic mean of 15.7. Their density-of-states mass, with all bands and valleys, is 24.1 mₑ. At the edge's own wavevector, the next band of its spin lies 0.07 eV higher. Among the states within 0.1 eV of the edge, that vertical distance falls to zero.", "Holes: 0.50 mₑ along c, 95 along b and over 200 along a, with a harmonic mean of 1.49. Their density-of-states mass, with all bands and valleys, is 11.2 mₑ. At the edge's own wavevector, the next band of its spin lies 0.05 eV lower. Among the states within 0.1 eV of the edge, that vertical distance falls to about 0.02 eV.", "The gap of these bands, 0.62 eV, is well under HSE06's, 1.66, so their edges may be other states than the real ones, or have other shapes.", "The magnetic cell is twice as large as the crystal's primitive cell. That folds the bands, so the next band can be the same one, brought from another wavevector.", "The remaining notes are on the crystal's structure and ground state.", "In its magnetic order, a distortion strains the crystal by up to 0.7% and shifts atoms by up to 0.01 Å, which is averaged out in the structure that is given.", "Where a spin is spread over several atoms, as here, the gap in r²SCAN was typically about half of HSE06's in our tests."], "on_the_method": {"known_error": "We have no test on magnets or on bands as narrow as its electrons', whose masses depend strongly on the functional, and whose real carriers often hop as small polarons."}}, "run_times": {"this_property": ["r²SCAN single point with band energies, 6 runs (16 atoms, 144 k-points, spin-polarised): from 35 s (bands at 2 k-points) to 75 s (bands at 320 k-points) on 16 vCPUs, summing to 5.2 min.", "BoltzTraP2, band interpolation and Boltzmann transport (16 atoms, 12 bands, 621 irreducible k-points): 9 s on 4 vCPUs (AMD EPYC).", "Together these used 84 vCPU-minutes."]}}